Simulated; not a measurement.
{"formula": "Sc5Mg4Ag", "space_group": "P4/mmm", "property": "Bader charges", "method": {"name": "r²SCAN, with Bader's analysis of the density", "program": "our DFT code", "known_error": "In our tests on over 100 crystals, our DFT code's and VASP's mean charges of an element differed by 0.01 e in the median, and by about 0.3 e at most, in perchlorates, where our DFT code's match a calculation with all the electrons."}, "notes": ["Sites are numbered by element in the order of the structure's list, and are given only where an element's atoms differ by 0.05 e or more.", "A Bader charge is not an oxidation state: in a salt it's usually smaller, and in an alloy it also counts how the atoms share the space.", "Our own script averages the atoms' charges, and gives any maximum of the density on a bond between two like atoms of a non-metal or metalloid to those atoms.", "Electrons between the atoms, as in an electride, count as an atom's unless the density has a maximum there."], "caution": "The crystal's structure or ground state is in some doubt; see the notes after the results.", "structure": {"cell": {"a": 3.534, "c": 18.042}, "sites": [["Sc", "1a", 0, 0, 0], ["Sc", "2g", 0, 0, 0.2055], ["Sc", "2g", 0, 0, 0.4099], ["Mg", "2h", 0.5, 0.5, 0.1028], ["Mg", "2h", 0.5, 0.5, 0.306], ["Ag", "1d", 0.5, 0.5, 0.5]], "relaxed_in": "r²SCAN", "starting_structure": "a calculated one from the Alexandria database"}, "values": {"mean_charges_e": {"Sc": 1.05, "Mg": -0.78, "Ag": -2.1}, "charges_of_unlike_sites_e": {"Sc1": 0.89, "Sc2": 0.91, "Sc3": 1.26, "Mg1": -0.86, "Mg2": -0.71}, "mean_basin_volumes_Å3": {"Sc": 17.0, "Mg": 26.8, "Ag": 33.3}}, "ground_state": {"method": "r²SCAN", "program": "our DFT code", "energy_above_hull_meV_per_atom": 5, "magnetic_order": "ferrimagnetic", "kind_of_order_is_decided_in_this_method": false}, "notes_on_the_results": {"notes": ["The remaining notes are on the crystal's structure and ground state.", "The magnetic order is undecided, since the lowest states are too close to rank with confidence. DFT often gives a metal weak moments that the real one lacks, so this one's may not be real."]}, "run_times": {"this_property": ["Our DFT code, r²SCAN single point with Bader charges (10 atoms, 400 k-points, spin-polarised): 34 s on 16 vCPUs (AMD EPYC)."]}}